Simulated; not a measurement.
{"material": "amorphous SiO₂/largely crystalline HfO₂ with an oxide layer of 75% V and 25% Tc", "family": "dipole layers between amorphous silica and largely crystalline hafnia", "design": {"dopant": "Tc", "codopant": "V", "share": 75}, "added_cations_1e14_per_cm2": {"Tc": 1.81, "V": 5.44}, "method": "Learned potentials made this structure. NEP89 quenched the two films, and PET-MAD relaxed them, and then, with every mass set to 25 u, melted the middle of the stack at 5000 K, held it at 3200 K for 4.5 ps, cooled it to 1400 K in 9 ps and then to 100 K, and relaxed it. r²SCAN at 500 eV (PAW, Γ point, dipole correction) then relaxed it for up to 12 steps, towards 0.12 eV/Å. Atoms tagged 0 stayed where the potentials put them, and those tagged 2 moved as one body. The undoped stacks' and crystalline oxides' values were calculated beforehand in the DFT code, with the same PAW files. A threshold shift is the vacuum step of a blank, which is the same stack with a layer of HfO₂, less this stack's. In trials with Tc alone, no chain of bonds joined the silica to the hafnia in 8 of 11 cells. The shift of such a cell is that of two separate faces with the oxide between them, and not of a bonded gate stack.", "check_against_measurements": "This method missed its check: for six elements, differences between mean shifts were 0.32 V off, where 0.25 was allowed and predicting no change gives 0.44. That supports a large change's direction, and not its size. The other quantities are unchecked. No measured shift was compared for Tc. No measured shift was compared for V.", "limits": "There is no silicon channel, gate metal or fixed charge, and the layer was put at the interface by hand. The potentials have no explicit long-range electrostatics. PET-MAD's energies favour large dipoles more than r²SCAN's do, so it probably exaggerates differences between layers. The slab's free faces can set its gap. The melt's height is fixed by an assumed volume for each oxide, which the added thickness mostly repeats.", "note": "This is one small glass. Its step scatters from glass to glass by 0.6 to 1.2 V, depending on the layer, so only the mean of many is a prediction. A state's shares are as the DFT code divides it among the atoms, and another division would give other shares.", "zero_of_the_shifts": "The blank only adds HfO₂ to HfO₂, which should shift nothing, yet its vacuum step lies 0.26 ± 0.05 V from that of the stack with no layer, for an unknown cause. So the zero of these shifts is unsure by about that much, and those from the blank were mostly more negative than the measured ones. This layer's mean shift is negative from the blank and positive from the stack with no layer, so the calculation doesn't show which way it moves a threshold.", "r2SCAN": {"vacuum_step_hafnia_less_silica_eV": -1.575, "slab_gap_eV": 1.636, "highest_filled_state_shares": {"Si": 0.0, "O": 0.95, "Hf": 0.04, "V": 0.0, "Tc": 0.01}, "lowest_empty_state_shares": {"Si": 0.0, "O": 0.47, "Hf": 0.03, "V": 0.02, "Tc": 0.48}, "threshold_shift_V": 0.414, "largest_force_left_eV_per_angstrom": 0.076, "dopants": {"Tc": {"effective_coordination_number": 4.11, "oxygen_bond_angstrom": 1.755, "share_of_its_oxygens_on_Si": 0.0, "share_of_its_oxygens_on_Hf": 0.5}, "V": {"effective_coordination_number": 4.1, "oxygen_bond_angstrom": 1.742, "share_of_its_oxygens_on_Si": 0.09, "share_of_its_oxygens_on_Hf": 0.59}}, "Si_O_Si_bridges": 47, "oxygens_on_one_Si": 2, "O_O_bonds": 0}, "structure_from_the_learned_potentials": {"cell_angstrom": [10.5, 10.5, 31.0], "elements": "Si Si O O Si O Si O Si Si O O O O O O Si O O Si O O Si O O O O O Si O O O O Si O O Si Si O O Si O Si Si O O Si Si O O O O O O Si O O O O O O O Si O O Si O Si Si O O Si O O O O O O Hf O Hf O O O Hf O O O O O O O Hf O O Hf O O O Hf O Hf Hf Hf Hf O Hf O Hf Hf O Hf O O O O O Hf O O Hf Hf O O Hf Hf O O O O O O O O O Hf Hf O O O Hf O Hf Hf O O O V V O O O O O O O V O V O O O O O O O Tc Tc O V O O V O", "tags": "010100001110000111011110010011111110011000011100010101100011100111101110222111122111211111221222111121221221211221212112212121111211122211211112111111111111111111111111111111", "positions_angstrom": [[4.026, 0.804, 6.174], [8.144, 4.696, 11.096], [7.85, 9.579, 5.328], [8.094, 5.836, 9.898], [6.425, 9.243, 6.085], [7.815, 1.216, 8.541], [9.622, 6.257, 6.003], [5.628, 2.714, 8.821], [4.926, 7.838, 10.86], [2.652, 2.563, 10.592], [1.495, 5.451, 11.598], [0.784, 2.546, 5.483], [5.471, 4.987, 5.534], [0.204, 5.222, 5.302], [9.85, 6.064, 7.621], [6.013, 7.598, 9.675], [6.92, 2.106, 9.618], [1.724, 10.059, 9.672], [6.724, 6.075, 7.595], [6.673, 6.204, 9.185], [10.458, 4.336, 9.702], [3.53, 3.864, 10.227], [0.463, 4.258, 11.253], [9.876, 7.841, 5.656], [8.093, 5.905, 5.493], [4.4, 9.366, 10.766], [2.8, 4.302, 5.422], [1.184, 4.244, 7.495], [7.14, 6.946, 12.72], [6.39, 1.147, 10.801], [1.573, 6.303, 9.108], [2.17, 2.054, 9.148], [5.092, 0.164, 12.868], [4.689, 4.01, 9.112], [5.644, 5.111, 9.757], [3.598, 0.368, 7.707], [8.024, 10.09, 8.451], [2.049, 6.625, 10.63], [5.712, 7.573, 12.261], [4.524, 2.376, 6.018], [1.084, 0.961, 5.786], [5.212, 10.276, 5.701], [9.383, 9.387, 5.897], [8.671, 9.326, 11.496], [9.521, 4.431, 11.952], [3.62, 1.457, 11.216], [1.238, 4.073, 5.883], [2.177, 0.593, 8.496], [4.113, 4.438, 7.674], [0.533, 1.043, 15.655], [6.049, 7.687, 5.687], [3.638, 6.862, 10.725], [2.629, 0.649, 5.305], [8.238, 9.463, 9.93], [6.534, 0.791, 12.38], [6.734, 9.429, 7.687], [9.28, 9.691, 7.502], [1.032, 0.646, 7.374], [7.732, 3.292, 10.384], [1.33, 2.903, 11.484], [1.256, 7.922, 11.116], [10.432, 10.447, 5.204], [4.257, 4.004, 6.117], [7.765, 10.254, 12.465], [7.207, 5.378, 12.251], [1.247, 9.515, 11.148], [10.216, 9.856, 11.572], [0.467, 5.274, 8.515], [3.858, 10.485, 11.823], [8.374, 7.816, 12.064], [2.352, 10.013, 12.256], [6.55, 6.152, 6.0], [5.444, 9.79, 24.984], [7.91, 8.371, 23.641], [2.894, 9.914, 25.097], [9.954, 2.967, 14.342], [1.322, 2.486, 17.338], [0.133, 1.145, 23.109], [10.104, 1.598, 21.024], [10.417, 9.941, 25.14], [9.746, 1.367, 24.787], [7.428, 10.06, 17.611], [0.109, 8.133, 23.023], [3.158, 1.294, 19.718], [9.513, 4.704, 24.654], [0.676, 4.636, 15.951], [2.344, 4.76, 20.06], [0.804, 8.467, 19.465], [8.182, 4.713, 19.445], [0.164, 4.846, 22.991], [3.006, 6.571, 25.025], [7.934, 4.519, 23.47], [7.256, 10.326, 19.744], [0.509, 3.03, 24.934], [8.379, 6.397, 25.115], [6.666, 9.975, 23.414], [4.661, 3.675, 13.182], [5.982, 5.522, 17.346], [5.272, 5.173, 22.921], [5.035, 3.728, 17.008], [5.474, 1.315, 23.178], [4.733, 8.268, 20.947], [4.149, 8.253, 24.535], [1.839, 3.026, 23.408], [9.985, 8.456, 20.95], [2.662, 8.28, 23.121], [1.55, 9.977, 23.491], [6.836, 3.061, 17.96], [4.201, 1.067, 24.788], [4.648, 1.239, 21.128], [5.152, 6.286, 20.012], [9.571, 8.046, 24.692], [0.319, 6.457, 24.996], [5.386, 8.039, 22.88], [2.739, 4.818, 23.18], [8.851, 10.228, 21.102], [5.727, 1.757, 25.796], [1.976, 2.904, 19.302], [0.702, 0.962, 19.233], [8.596, 2.977, 25.496], [6.875, 6.345, 23.597], [4.069, 5.024, 21.188], [7.985, 0.887, 24.066], [1.366, 2.611, 21.42], [4.268, 4.954, 24.689], [5.227, 7.245, 18.121], [3.745, 4.91, 15.722], [2.992, 6.79, 21.374], [8.746, 5.555, 16.136], [3.425, 3.031, 24.858], [6.167, 9.948, 21.484], [3.738, 3.418, 18.335], [8.917, 2.938, 21.783], [5.498, 6.783, 24.972], [2.679, 1.162, 23.266], [1.632, 6.481, 23.427], [9.271, 4.901, 21.304], [0.976, 9.94, 21.437], [5.957, 4.31, 25.476], [10.262, 3.423, 19.631], [2.22, 9.989, 19.738], [9.647, 7.818, 16.336], [1.883, 6.701, 19.584], [6.786, 2.824, 24.556], [1.575, 6.978, 15.696], [0.408, 6.206, 18.043], [6.003, 1.324, 19.763], [0.06, 6.376, 16.456], [5.786, 3.187, 14.174], [6.88, 2.064, 13.311], [0.181, 6.438, 20.838], [4.173, 3.104, 21.476], [5.93, 8.715, 19.332], [2.134, 2.907, 14.441], [4.403, 7.552, 16.191], [3.185, 6.192, 17.925], [7.199, 6.072, 15.89], [7.206, 6.957, 14.355], [3.168, 6.395, 16.226], [6.505, 4.537, 15.148], [8.565, 1.559, 19.332], [8.137, 6.476, 21.826], [9.303, 3.171, 17.104], [2.133, 10.185, 17.546], [3.632, 9.906, 21.263], [8.655, 8.458, 19.208], [8.497, 3.192, 18.574], [0.764, 2.927, 15.383], [5.049, 2.375, 15.516], [8.582, 8.856, 17.548], [7.136, 7.561, 17.007], [3.383, 8.263, 19.258], [0.79, 0.626, 17.354], [9.916, 10.026, 17.431]]}, "structure_after_r2SCAN": {"cell_angstrom": [10.5, 10.5, 31.0], "elements": "Si Si O O Si O Si O Si Si O O O O O O Si O O Si O O Si O O O O O Si O O O O Si O O Si Si O O Si O Si Si O O Si Si O O O O O O Si O O O O O O O Si O O Si O Si Si O O Si O O O O O O Hf O Hf O O O Hf O O O O O O O Hf O O Hf O O O Hf O Hf Hf Hf Hf O Hf O Hf Hf O Hf O O O O O Hf O O Hf Hf O O Hf Hf O O O O O O O O O Hf Hf O O O Hf O Hf Hf O O O V V O O O O O O O V O V O O O O O O O Tc Tc O V O O V O", "tags": "010100001110000111011110010011111110011000011100010101100011100111101110222111122111211111221222111121221221211221212112212121111211122211211112111111111111111111111111111111", "positions_angstrom": [[4.026, 0.804, 6.174], [8.142, 4.703, 11.085], [7.85, 9.579, 5.328], [8.086, 5.845, 9.894], [6.425, 9.243, 6.085], [7.815, 1.216, 8.541], [9.622, 6.257, 6.003], [5.628, 2.714, 8.821], [4.919, 7.853, 10.836], [2.647, 2.571, 10.593], [1.492, 5.459, 11.597], [0.784, 2.546, 5.483], [5.471, 4.987, 5.534], [0.204, 5.222, 5.302], [9.85, 6.064, 7.621], [5.999, 7.605, 9.652], [6.921, 2.108, 9.612], [1.736, 10.056, 9.675], [6.724, 6.075, 7.595], [6.664, 6.208, 9.18], [10.459, 4.337, 9.702], [3.524, 3.867, 10.217], [0.461, 4.265, 11.251], [9.876, 7.841, 5.656], [8.093, 5.905, 5.493], [4.405, 9.384, 10.758], [2.8, 4.302, 5.422], [1.184, 4.244, 7.495], [7.142, 6.972, 12.682], [6.388, 1.147, 10.793], [1.57, 6.306, 9.11], [2.164, 2.049, 9.155], [5.1, 0.177, 12.865], [4.69, 4.01, 9.11], [5.639, 5.115, 9.759], [3.598, 0.368, 7.707], [8.024, 10.09, 8.451], [2.044, 6.634, 10.629], [5.71, 7.585, 12.234], [4.524, 2.376, 6.018], [1.084, 0.961, 5.786], [5.212, 10.276, 5.701], [9.383, 9.387, 5.897], [8.679, 9.343, 11.488], [9.517, 4.453, 11.942], [3.612, 1.471, 11.232], [1.238, 4.073, 5.883], [2.177, 0.593, 8.496], [4.113, 4.438, 7.674], [0.546, 1.156, 15.556], [6.049, 7.687, 5.687], [3.631, 6.88, 10.718], [2.629, 0.649, 5.305], [8.239, 9.469, 9.928], [6.538, 0.801, 12.371], [6.734, 9.429, 7.687], [9.28, 9.691, 7.502], [1.032, 0.646, 7.374], [7.734, 3.294, 10.382], [1.324, 2.911, 11.483], [1.254, 7.928, 11.123], [10.432, 10.447, 5.204], [4.257, 4.004, 6.117], [7.77, 10.265, 12.462], [7.214, 5.396, 12.25], [1.254, 9.521, 11.15], [10.222, 9.868, 11.568], [0.467, 5.274, 8.515], [3.862, 10.496, 11.821], [8.383, 7.827, 12.039], [2.361, 10.011, 12.258], [6.55, 6.152, 6.0], [5.406, 9.989, 24.883], [7.872, 8.57, 23.54], [2.857, 10.113, 24.996], [9.984, 3.012, 14.195], [1.25, 2.635, 17.229], [0.09, 1.356, 23.008], [10.078, 1.789, 20.917], [10.38, 10.14, 25.039], [9.708, 1.566, 24.686], [7.426, 10.21, 17.5], [0.072, 8.319, 22.925], [3.125, 1.489, 19.631], [9.475, 4.904, 24.554], [0.66, 4.779, 15.784], [2.341, 4.942, 19.942], [0.791, 8.646, 19.383], [8.22, 4.937, 19.31], [0.124, 5.049, 22.891], [2.968, 6.77, 24.924], [7.896, 4.718, 23.37], [7.246, 10.496, 19.625], [0.472, 3.229, 24.833], [8.341, 6.596, 25.014], [6.628, 10.174, 23.313], [4.763, 3.816, 13.028], [5.926, 5.689, 17.249], [5.237, 5.37, 22.825], [4.997, 3.887, 16.854], [5.436, 1.514, 23.078], [4.72, 8.467, 20.844], [4.111, 8.452, 24.435], [1.801, 3.225, 23.307], [9.959, 8.628, 20.856], [2.624, 8.479, 23.02], [1.513, 10.176, 23.39], [6.8, 3.278, 17.886], [4.163, 1.266, 24.687], [4.638, 1.431, 20.999], [5.122, 6.478, 19.914], [9.533, 8.245, 24.591], [0.281, 6.656, 24.895], [5.351, 8.245, 22.784], [2.702, 5.017, 23.08], [8.841, 10.4, 20.989], [5.689, 1.956, 25.695], [1.939, 3.092, 19.18], [0.665, 1.122, 19.136], [8.559, 3.176, 25.395], [6.837, 6.544, 23.497], [4.041, 5.226, 21.093], [7.947, 1.086, 23.965], [1.333, 2.821, 21.316], [4.231, 5.153, 24.589], [5.197, 7.436, 18.02], [3.747, 5.124, 15.587], [2.959, 6.99, 21.266], [8.726, 5.673, 16.145], [3.387, 3.23, 24.758], [6.153, 10.141, 21.372], [3.649, 3.58, 18.128], [8.872, 3.14, 21.639], [5.46, 6.982, 24.871], [2.641, 1.361, 23.166], [1.595, 6.68, 23.326], [9.238, 5.113, 21.195], [0.951, 10.134, 21.35], [5.919, 4.509, 25.375], [10.247, 3.584, 19.498], [2.198, 10.174, 19.651], [9.617, 7.946, 16.224], [1.869, 6.882, 19.464], [6.748, 3.023, 24.456], [1.546, 7.147, 15.586], [0.402, 6.339, 17.932], [5.968, 1.472, 19.608], [0.039, 6.515, 16.346], [5.829, 3.294, 14.068], [6.888, 2.093, 13.278], [0.166, 6.61, 20.73], [4.202, 3.303, 21.33], [5.919, 8.894, 19.23], [2.161, 3.014, 14.378], [4.385, 7.765, 16.096], [3.158, 6.376, 17.806], [7.185, 6.177, 15.853], [7.209, 7.032, 14.316], [3.152, 6.595, 16.104], [6.518, 4.618, 15.106], [8.533, 1.735, 19.228], [8.119, 6.688, 21.718], [9.273, 3.275, 17.007], [2.131, 10.358, 17.459], [3.614, 10.099, 21.167], [8.64, 8.597, 19.113], [8.468, 3.371, 18.473], [0.762, 3.056, 15.275], [4.991, 2.525, 15.37], [8.545, 8.973, 17.45], [7.128, 7.701, 16.941], [3.373, 8.451, 19.155], [0.758, 0.75, 17.254], [9.926, 10.112, 17.331]]}, "run_times": ["melt and quench of 2 cells with the learned potential PET-MAD, 64 runs (174 atoms): 2,580 to 5,944 s each on 4 vCPUs (AMD EPYC, Intel Xeon).", "r²SCAN relaxation, 127 runs (174 atoms): 127 to 1,290 s each on 16 vCPUs (AMD EPYC, Intel Xeon).", "HSE06 single point, 4 runs (174 atoms): 1,443 to 2,003 s each on 16 vCPUs (Intel Xeon)."]}